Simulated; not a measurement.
{"formula": "BaO", "space_group": "P6_3/mmc", "property": "band gap", "method": {"name": "HSE06, without phonons or spin–orbit coupling, but for the values that name the coupling", "program": "dft", "known_error": "In our tests on 150 semiconductors to which it gave 1 to 4 eV, HSE06 missed the measured gap by 0.3 eV on average, and was up to about 1 eV too narrow in ionic ones."}, "notes": ["In our tests on 16 gaps under 4 eV, HSE06 with the coupling was 0.2 eV narrower than measured on average, and it can be 1 eV narrower in an ionic crystal.", "Coordinates of k are in the reciprocal axes of the conventional cell."], "values": {"band_gap_eV": 3.68, "gap_type": "direct", "valence_top_at": "M", "conduction_bottom_at": "M", "least_direct_gap_eV": 3.68, "band_gap_with_spin_orbit_eV": 3.63}, "measured": ["Measured on BaO (Fm-3m): band gap 4.2 eV (single crystal).", "Measured on BaO (phase not stated): band gap 3.98 eV (2 K, direct, at X).", "Measured on BaO (NaCl type, Fm-3m): smallest direct gap 3.98 eV (single crystal, 2 K, direct gap at X point)."], "structure": {"cell": {"a": 3.865, "c": 52.048}, "sites": [["Ba", "2a", 0, 0, 0], ["Ba", "2c", "1/3", "2/3", 0.25], ["Ba", "4e", 0, 0, 0.1252], ["Ba", "4f", "1/3", "2/3", 0.0626], ["Ba", "4f", "1/3", "2/3", 0.6874], ["O", "4e", 0, 0, 0.2184], ["O", "4f", "1/3", "2/3", 0.1563], ["O", "4f", "1/3", "2/3", 0.531], ["O", "4f", "1/3", "2/3", 0.5942]], "relaxed_in": "r²SCAN", "starting_structure": "a calculated one from the Materials Project"}, "ground_state": {"method": "r²SCAN", "program": "dft", "energy_above_hull_meV_per_atom": 10, "band_gap_eV": 2.74, "magnetic_order": "none"}, "notes_on_the_results": {"notes": ["The valence bands are as high at a point near k = (0.36, 0.24, 0), to within 0.01 eV.", "The gap with spin–orbit coupling is HSE06's, less the 0.05 eV that the coupling takes from the gap in r²SCAN on this structure.", "The remaining notes are on the crystal's structure and ground state.", "The crystal's relaxation began in space group Pbcm with 64 atoms in the primitive cell, and ended within 0.03 Å of the higher symmetry of space group P6_3/mmc.", "The crystal lies 10 meV per atom above another structure of this formula, a measured one (COD 9008599) in space group Fm-3m."]}, "run_times": {"this_property": ["HSE06 single point with band energies (32 atoms, 36 k-points, bands at 5 k-points): 67 s on 32 vCPUs (Intel Xeon).", "r²SCAN+SOC single point with band energies (32 atoms, 36 k-points, with a search for the band edges over many further k-points): 39 s on 16 vCPUs (Intel Xeon).", "Together these used 46 vCPU-minutes.", "Of these, the runs added for a study of the band edges with spin–orbit coupling (methods run: r²SCAN+SOC) used 10 vCPU-minutes.", "A calculation may also rest on runs that weren't added for it."]}}